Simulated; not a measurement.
{"formula": "C20H24Cl4N2O4Pd", "space_group": "P-1", "property": "relaxed structure and formation energy", "method": {"name": "r²SCAN+rVV10", "program": "dft", "known_error": "On molecular and organic crystals with hydrogen in our tests, none with a Hubbard U, it put 14 formation energies 0.1 eV per atom below their measured enthalpies, and made volumes 5% too small, on average. Its competing phases and elements may have used any of our builds. Put on one zero, their energies agreed within 0.13 meV per atom in nine of ten, but about one magnetic run in fifty ended in another state."}, "notes": ["The hull is built from a list of measured and predicted phases of these elements, in the same method. Most of those were relaxed by a learned potential and then loosely by DFT, which in a few left the potential's cell as it was.", "In our tests the cohesive energies of 22 transition metals missed by 0.4 eV per atom on average, and a compound carries its elements' errors in proportion.", "The formation energy leaves out zero-point energy, which matters with so much hydrogen, and in our tests those of compounds rich in N–H bonds lay 0.06 to 0.19 eV per atom below their measured enthalpies.", "The cohesive energy is relative to free atoms, and not to free molecules.", "An organic compound can lie far above the hull and still keep, since its bonds change only over high barriers.", "The groups are judged by their atoms' distances, and leave out bonds to metals.", "A label such as H1 counts that element's sites, in the structure's order.", "The formation energy is relative to N₂ molecules, H₂ molecules, fcc Pd (ferromagnetic in r²SCAN+rVV10, unlike the real metal; the moments lower that metal by about 10 meV per Pd atom), graphite, O₂ molecules and Cl₂ molecules.", "Our list of phases has no other structure of this formula, so none was compared.", "In a crystal of molecules, the gap in r²SCAN+rVV10 was typically 35 to 45% narrower than by G₀W₀ in our tests."], "values": {"formation_energy_eV_per_atom": -0.344, "energy_above_hull_meV_per_atom": 141, "cohesive_energy_eV_per_atom": 4.72, "band_gap_eV": 2.06, "gap_is_direct": false, "least_direct_gap_eV": 2.08, "density_g_per_cm3": 1.83, "volume_Å3_per_atom": 9.99, "magnetic_order": "none", "covalent_groups_of_non_metals_per_formula_unit": {"C10H10NO": 2, "H2O": 2}, "dimensions_of_bonding": 0, "is_polar": false, "nearest_neighbours_Å": {"H–O": 0.98, "N–H": 1.03, "H–C": 1.08, "C–O": 1.33, "N–C": 1.33, "C–C": 1.37, "H–Cl": 2.18, "Pd–Cl": 2.31}, "neighbours": {"N": "1 H at 1.03 Å and 2 C at 1.33 and 1.37 Å (C–N–C 123°)", "H1, H2, H3, H4, H5, H6, H8 and H9": "1 C at 1.08 to 1.10 Å", "H7": "1 N at 1.03 Å, facing 1 O at 1.94 Å (N–H···O 165°)", "H10": "1 O at 0.98 Å, facing 1 Cl at 2.29 Å (O–H···Cl 147°)", "H11": "1 O at 1.00 Å, facing 1 O at 1.64 Å (O–H···O 174°)", "H12": "1 O at 0.98 Å, facing 1 Cl at 2.18 Å (O–H···Cl 171°)", "Pd": "4 Cl (2 at 2.31 and 2 at 2.32 Å) [PdCl₄ square]", "C1, C2, C3, C7 and C9": "1 H at 1.08 to 1.09 Å and 2 C at 1.37 to 1.41 Å (C–C–C 119 to 122°)", "C4": "3 C (2 at 1.41 and 1 at 1.42 Å)", "C5 and C8": "1 N at 1.33 to 1.37 Å and 2 C at 1.41 to 1.48 Å", "C6": "3 H (2 at 1.09 and 1 at 1.10 Å) and 1 C at 1.48 Å", "C10": "1 O at 1.33 Å and 2 C at 1.39 and 1.41 Å", "O1": "1 H at 1.00 Å and 1 C at 1.33 Å", "O2": "2 H at 0.98 Å (105° apart)", "Cl1 and Cl2": "1 H at 2.18 to 2.29 Å (bonded to another atom) and 1 Pd at 2.31 to 2.32 Å"}, "lowest_mixture_of_other_formulas": [{"formula": "C", "share_of_atoms": 0.336}, {"formula": "NH4Cl", "space_group": "P-43m", "share_of_atoms": 0.218, "formation_energy_eV_per_atom": -0.706, "structure_is_from": "the Materials Project"}, {"formula": "(H3O)Cl·2H2O", "space_group": "Cc", "share_of_atoms": 0.2, "formation_energy_eV_per_atom": -1.036, "structure_is_from": "the Materials Project"}, {"formula": "CH4", "space_group": "I-43m", "share_of_atoms": 0.136, "formation_energy_eV_per_atom": -0.258, "structure_is_from": "the Materials Project"}, {"formula": "(H3O)Cl", "space_group": "R3m", "share_of_atoms": 0.091, "formation_energy_eV_per_atom": -0.969, "structure_is_from": "the Materials Project"}, {"formula": "Pd", "share_of_atoms": 0.018}], "energy_above_that_mixture_meV_per_atom": 141}, "structure": {"cell": {"a": 6.838, "b": 8.02, "c": 10.035, "alpha": 88.25, "beta": 89.46, "gamma": 92.13}, "sites": [["N", "2i", 0.3045, 0.3638, 0.6201], ["H", "2i", 0.1482, 0.3618, 0.8921], ["H", "2i", 0.148, 0.8013, 0.5142], ["H", "2i", 0.1808, 0.7203, 0.7531], ["H", "2i", 0.1607, 0.7169, 0.2735], ["H", "2i", 0.2233, 0.4992, 0.1126], ["H", "2i", 0.3225, 0.5281, 0.9145], ["H", "2i", 0.3564, 0.2491, 0.6484], ["H", "2i", 0.325, 0.2186, 0.1873], ["H", "2i", 0.3994, 0.3266, 0.8697], ["H", "2i", 0.3612, 0.0177, 0.7736], ["H", "2i", 0.4202, 0.0535, 0.3736], ["H", "2i", 0.4328, 0.916, 0.1838], ["Pd", "1a", 0, 0, 0], ["C", "2i", 0.1906, 0.6764, 0.5438], ["C", "2i", 0.2096, 0.6327, 0.6759], ["C", "2i", 0.2058, 0.5947, 0.307], ["C", "2i", 0.2258, 0.5597, 0.4443], ["C", "2i", 0.2684, 0.4723, 0.7142], ["C", "2i", 0.2879, 0.419, 0.856], ["C", "2i", 0.2408, 0.4719, 0.2179], ["C", "2i", 0.2834, 0.399, 0.4867], ["C", "2i", 0.2986, 0.313, 0.2597], ["C", "2i", 0.3209, 0.2744, 0.3941], ["O", "2i", 0.3765, 0.1282, 0.4451], ["O", "2i", 0.485, 0.0658, 0.7381], ["Cl", "2i", 0.0264, 0.0217, 0.7696], ["Cl", "2i", 0.2788, 0.845, 1.0039]], "relaxed_in": "r²SCAN+rVV10", "before_relaxation": {"source": "a measured one from the Crystallography Open Database", "space_group": "P-1", "cell": {"a": 7.033, "b": 8.18, "c": 10.136, "alpha": 87.8, "beta": 88.23, "gamma": 89.16}, "sites": [["N", "2i", 0.2919, 0.3584, 0.6262], ["H", "2i", 0.1445, 0.3426, 0.8862], ["H", "2i", 0.1488, 0.7774, 0.5348], ["H", "2i", 0.1618, 0.6949, 0.7507], ["H", "2i", 0.1856, 0.7069, 0.292], ["H", "2i", 0.2571, 0.5144, 0.1403], ["H", "2i", 0.2697, 0.4926, 0.917], ["H", "2i", 0.3283, 0.2607, 0.6487], ["H", "2i", 0.3462, 0.2496, 0.2048], ["H", "2i", 0.3666, 0.3298, 0.871], ["H", "2i", 0.3931, 0.0178, 0.7932], ["H", "2i", 0.4146, 0.0752, 0.3886], ["H", "2i", 0.4354, 0.9059, 0.1903], ["Pd", "1a", 0, 0, 0], ["C", "2i", 0.1843, 0.6701, 0.5568], ["C", "2i", 0.1928, 0.6212, 0.6855], ["C", "2i", 0.2204, 0.6014, 0.3202], ["C", "2i", 0.2285, 0.5607, 0.4552], ["C", "2i", 0.2478, 0.4609, 0.7218], ["C", "2i", 0.2581, 0.4012, 0.8613], ["C", "2i", 0.2637, 0.4862, 0.2298], ["C", "2i", 0.2829, 0.3994, 0.4939], ["C", "2i", 0.3179, 0.3259, 0.2684], ["C", "2i", 0.3292, 0.2819, 0.4], ["O", "2i", 0.3816, 0.1337, 0.4493], ["O", "2i", 0.481, 0.0585, 0.7452], ["Cl", "2i", 0.0135, 0.0124, 0.7722], ["Cl", "2i", 0.2763, 0.8441, 0.9998]]}}, "measured": ["Measured at an unlisted temperature: a = 7.033 Å, b = 8.180 Å, c = 10.136 Å, α = 87.80°, β = 88.23° and γ = 89.16° (Yue et al., Crystal Growth & Design, 2008; COD 4503219). The relaxed volume is 5.6% smaller. In the measured cell, the relaxed fractional coordinates put every atom but H within 0.26 Å of its measured place, and every H within 0.48 Å. A measured place of H is often rough, above all where it was found with X-rays, which hardly see H and put it too near the atom that it is bonded to."], "notes_on_the_results": {"notes": ["DFT reaches this structure both by itself and after a learned potential has taken the relaxation's first steps. No distortion of lower symmetry was looked for, except any that an order of spins or orbitals brings, so the crystal may be unstable against one.", "Its volume ends 6% smaller than in the measured structure from which it began. The calculation leaves out thermal and zero-point expansion.", "The strongest bonds, judged by their lengths, form separate C₁₀H₁₀ON, PdCl₄ and H₂O groups, and the shortest contact between those is H–O at 1.64 Å. Between atoms other than H it is O–O at 2.64 Å.", "No moments survive from a start with parallel spins.", "The band gap is indirect, from the zone-boundary point k = (0.5, 0, 0) to the zone-boundary point k = (0, 0.5, 0). The least direct gap lies at a point near k = (0.39, 0.07, 0.01). Here k is in the reciprocal axes of the conventional cell."]}, "run_times": {"relaxation_and_ground_state": ["The learned potential PET-MAD, first guess at the structure, which DFT may not use (55 atoms): 35 s on 4 vCPUs (AMD EPYC).", "r²SCAN+rVV10 single point, 2 runs (55 atoms, 18 k-points, spin-polarised): 13 to 15 s each on 16 vCPUs (AMD EPYC).", "r²SCAN+rVV10 relaxation, 4 runs (55 atoms): from 11 s (24 k-points, 2 steps) to 38 s (18 k-points, 15 steps) on 16 vCPUs, summing to 94 s.", "r²SCAN+rVV10 single point with band energies, 2 runs (55 atoms, 24 k-points): 17 s (bands at 45 k-points) and 30 s (bands at 95 k-points) on 16 vCPUs (AMD EPYC).", "Together these used 47 vCPU-minutes."]}}